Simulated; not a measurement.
{"formula": "C5H3CuN5O2", "space_group": "C2/c", "property": "one free layer's structure and bands, and the energy to peel it off the crystal", "method": {"name": "r²SCAN+rVV10, with HSE06 for the gap that is marked so", "program": "dft", "known_error": "Layers with moments or a Hubbard U are all but untested against measurement, and in our tests of r²SCAN+rVV10 on others its exfoliation energies lay within the wide scatter of measurements for three crystals and 35% under the one measurement for a fourth, the gaps of 11 monolayers were on average a fifth narrower than tunnelling spectra give on a substrate (which itself narrows them), and the ionisation energies of three dichalcogenides were within 0.15 eV of the usual values on a substrate, so that with the narrow gaps their affinities came out 0.4 to 0.6 eV too large, while wide-gap BN's ionisation energy was 1.5 eV too small. Those tests were all without HSE06."}, "notes": ["The gap is called direct or indirect in the zone of the layer's magnetic cell.", "X lies along the layer's a, and Y along its b.", "The layer's values leave out spin–orbit coupling.", "The free layer keeps the order of spins that it has within the crystal, and no other was tried.", "The shortest contact between the crystal's layers is N–H.", "The layer was relaxed with about 14 Å of vacuum between its images, keeping its symmetry, and wasn't tested for distortions or unstable vibrations. Its cell is converged to about 0.3% by its stress, with any steps made between relaxations in fixed cells.", "The space group and the ground state are the bulk crystal's, as are the sizes of the errors in the later notes, though their warnings about the method hold for the layer too.", "The remaining notes are on the crystal's structure and ground state.", "r²SCAN makes azides too stable beside N₂. So an azide can seem stable though the real one would release energy by giving off N₂.", "Without a U, the gap in r²SCAN+rVV10 of a compound with moments on an open d shell can be several times too narrow.", "r²SCAN+rVV10 can choose the wrong magnetic order, or give one to a crystal that really has none."], "caution": "Some of these results are doubtful; see the notes after them.", "values": {"exfoliation_energy_meV_per_Å2": 17.1, "exfoliation_energy_meV_per_atom": 30, "layer_band_gap_eV": 0.86, "layer_gap_is_direct": true, "layer_valence_top_at": "X", "layer_conduction_bottom_at": "X", "layer_band_gap_hse06_eV": 2.97, "layer_ionisation_energy_eV": 4.69, "layer_electron_affinity_eV": 3.84, "layer_magnetic_order": "antiferromagnetic", "layer_thickness_between_outermost_nuclei_Å": 6.98, "layer_strain_when_freed_percent": {"least": -2.8, "greatest": 1.6}, "layer_spacing_in_the_crystal_Å": 6.29, "shortest_contact_between_layers_Å": 2.44}, "structure": {"free_layer": {"layer_group_in_its_standard_setting": "c211", "cell": {"a": 10.019, "b": 10.968, "gamma": 90.0}, "columns": ["element", "x", "y", "height_Å", "moment_within_its_sphere_μB"], "atoms": [["Cu", 0.0, 0.0192, 0.0, 0.58], ["Cu", 0.0, 0.3118, 0.0, 0.63], ["Cu", 0.5, 0.5192, 0.0, -0.58], ["Cu", 0.5, 0.8118, 0.0, -0.63], ["C", 0.326, 0.2554, -2.634, 0.0], ["C", 0.826, 0.7554, -2.634, 0.0], ["C", 0.1978, 0.2515, -2.114, 0.0], ["C", 0.6978, 0.7515, -2.114, 0.0], ["C", 0.4181, 0.3302, -2.011, 0.0], ["C", 0.9181, 0.8302, -2.011, 0.0], ["C", 0.2738, 0.9448, -0.873, 0.0], ["C", 0.7738, 0.4448, -0.873, 0.0], ["C", 0.2617, 0.3822, -0.437, 0.0], ["C", 0.7617, 0.8822, -0.437, 0.0], ["C", 0.2383, 0.8822, 0.437, 0.0], ["C", 0.7383, 0.3822, 0.437, 0.0], ["C", 0.2262, 0.4448, 0.873, 0.0], ["C", 0.7262, 0.9448, 0.873, 0.0], ["C", 0.0819, 0.8302, 2.011, 0.0], ["C", 0.5819, 0.3302, 2.011, 0.0], ["C", 0.3022, 0.7515, 2.114, 0.0], ["C", 0.8022, 0.2515, 2.114, 0.0], ["C", 0.174, 0.7554, 2.634, 0.0], ["C", 0.674, 0.2554, 2.634, 0.0], ["O", 0.1824, 0.0033, -1.424, -0.01], ["O", 0.6824, 0.5033, -1.424, 0.01], ["O", 0.3911, 0.9281, -1.272, -0.03], ["O", 0.8911, 0.4281, -1.272, 0.03], ["O", 0.1089, 0.4281, 1.272, 0.03], ["O", 0.6089, 0.9281, 1.272, -0.03], ["O", 0.3176, 0.5033, 1.424, 0.01], ["O", 0.8176, 0.0033, 1.424, -0.01], ["N", 0.1917, 0.6618, -1.55, -0.04], ["N", 0.6917, 0.1618, -1.55, 0.04], ["N", 0.3048, 0.6547, -1.356, 0.01], ["N", 0.8048, 0.1547, -1.356, -0.01], ["N", 0.4231, 0.651, -1.152, -0.04], ["N", 0.9231, 0.151, -1.152, 0.04], ["N", 0.167, 0.3152, -1.018, 0.04], ["N", 0.667, 0.8152, -1.018, -0.04], ["N", 0.3846, 0.3938, -0.918, -0.04], ["N", 0.8846, 0.8938, -0.918, 0.04], ["N", 0.1154, 0.8938, 0.918, 0.04], ["N", 0.6154, 0.3938, 0.918, -0.04], ["N", 0.333, 0.8152, 1.018, -0.04], ["N", 0.833, 0.3152, 1.018, 0.04], ["N", 0.0769, 0.151, 1.152, 0.04], ["N", 0.5769, 0.651, 1.152, -0.04], ["N", 0.1952, 0.1547, 1.356, -0.01], ["N", 0.6952, 0.6547, 1.356, 0.01], ["N", 0.3083, 0.1618, 1.55, 0.04], ["N", 0.8083, 0.6618, 1.55, -0.04], ["H", 0.3531, 0.2008, -3.49, 0.0], ["H", 0.8531, 0.7008, -3.49, 0.0], ["H", 0.1187, 0.1971, -2.54, 0.0], ["H", 0.6187, 0.6971, -2.54, 0.0], ["H", 0.0199, 0.8406, -2.356, 0.0], ["H", 0.5199, 0.3406, -2.356, 0.0], ["H", 0.4801, 0.3406, 2.356, 0.0], ["H", 0.9801, 0.8406, 2.356, 0.0], ["H", 0.3813, 0.6971, 2.54, 0.0], ["H", 0.8813, 0.1971, 2.54, 0.0], ["H", 0.1469, 0.7008, 3.49, 0.0], ["H", 0.6469, 0.2008, 3.49, 0.0]], "relaxed_in": "r²SCAN+rVV10"}, "bulk_crystal": {"cell": {"a": 9.862, "b": 11.284, "c": 12.748, "beta": 99.28}, "sites": [["Cu", "4e", 0, 0.1054, 0.25], ["Cu", "4e", 0, 0.8224, 0.25], ["C", "8f", 0.0441, 0.2877, 0.0858], ["C", "8f", 0.1237, 0.3661, 0.0384], ["C", "8f", 0.2113, 0.3156, 0.683], ["C", "8f", 0.2293, 0.2453, 0.2135], ["C", "8f", 0.2609, 0.3773, 0.0825], ["O", "8f", 0.0863, 0.2953, 0.6503], ["O", "8f", 0.2083, 0.1232, 0.3601], ["N", "8f", 0.0599, 0.0232, 0.6579], ["N", "8f", 0.0978, 0.2283, 0.1738], ["N", "8f", 0.1796, 0.0283, 0.6495], ["N", "8f", 0.1869, 0.1844, 0.8306], ["N", "8f", 0.2059, 0.4631, 0.3579], ["H", "8f", 0.0628, 0.2712, 0.4459], ["H", "8f", 0.0809, 0.4141, 0.9675], ["H", "8f", 0.1687, 0.0647, 0.9498]], "relaxed_in": "r²SCAN+rVV10", "starting_structure": "a measured one from the Crystallography Open Database"}}, "ground_state": {"method": "r²SCAN+rVV10", "program": "dft", "energy_above_hull_meV_per_atom": 315, "magnetic_order": "antiferromagnetic"}, "notes_on_the_results": {"notes": ["Where the edges lie is less sure than the gap, since other valleys may come close.", "In HSE06, by the DFT code, at the same positions and without spin–orbit coupling, the layer's gap is 2.97 eV. The crystal's gap in HSE06 is 2.96 eV.", "The cell given is the layer's magnetic one, with 2 times the area of its chemical cell."]}, "run_times": {"this_property": ["r²SCAN+rVV10 single point, 8 runs (spin-polarised): from 34 s (64 atoms, 9 k-points, cell with vacuum) to 3.1 min (128 atoms, 36 k-points) on 16 vCPUs (AMD EPYC), summing to 12 min.", "r²SCAN+rVV10 relaxation in a fixed cell, 7 runs (spin-polarised): from 59 s (64 atoms, 12 k-points, cell with vacuum, 5 steps) to 8.6 min (128 atoms, 36 k-points, 14 steps) on 16 vCPUs (AMD EPYC), summing to 17 min.", "r²SCAN+rVV10 single point with band energies, 2 runs (64 atoms, 9 k-points, spin-polarised, cell with vacuum): 2.8 min (bands at 27 k-points) and 3.6 min (bands at 47 k-points) on 16 vCPUs (AMD EPYC).", "HSE06 single point with band energies, 2 runs (4 k-points, spin-polarised): 1.9 min (128 atoms, bands at 2 k-points) and 2.1 min (64 atoms, bands at 1 k-point, cell with vacuum) on 32 vCPUs (AMD EPYC).", "Together these used 12 vCPU-hours."]}}